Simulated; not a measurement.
{"reaction": "ZrCl3(Me-amd) → ZrCl3 + Me-amd", "what": "Loss of Me-amd from trichloro(N,N'-dimethylacetamidinato)zirconium as a radical, in the gas", "ligands": {"Me-amd": "N,N'-dimethylacetamidinato"}, "about": "Each species is calculated as one uncharged molecule in vacuum, in its lowest form found, whatever its form in a real solid, liquid or vapour. Molecules are chosen to fill series, and some have never been made.", "series": ["Loss of Me-amd from MCl3(Me-amd) as a radical, in the gas", "Loss of X from ZrCl3X as a radical, in the gas"], "method": {"program": "The DFT code, in Gaussian basis sets, with all electrons and scalar relativity (X2C).", "structures": "Shapes, conformers and spins were searched with the learned potential OrbMol-v2. The lowest few of each spin were then relaxed in PBE0-D3(BJ), which also gave the harmonic vibrations. That used x2c-TZVPPall on C and H, and the energies' basis on other atoms.", "energies": "Single points on those structures, each with a search for lower electronic states, in x2c-TZVPPall (quadruple zeta from K on) with added diffuse functions, and with no counterpoise correction. Open shells are unrestricted, and so is a singlet where that lowers it. Each species has the spin that is lowest in ωB97M-V, which is the main method. ωB97M(2) is a double hybrid. Its second-order term can fail badly for a partly filled d shell, above all in the first row.", "CCSD(T)": "On restricted Hartree–Fock orbitals, in x2c-TZVPPall, plus MP2's change on going to x2c-QZVPPall with added diffuse functions. Hf to Hg instead have cc-pwCVTZ-PP and cc-pwCVQZ-PP, with core potentials. The valence is correlated, with any shells just under it, and the rest is frozen. It isn't extrapolated to a complete basis. Where CCSD(T)'s reference wasn't Hartree–Fock's lowest determinant, both runs of MP2 kept that reference, by maximum overlap. ", "thermal_terms": "An ideal gas at 1 bar, of rigid rotors with PBE0-D3(BJ)'s unscaled harmonic vibrations. The entropy of modes under about 100 cm⁻¹ is damped by Grimme's formula. Only one conformer counts, so entropies and free energies of floppy molecules are rough. All the methods share these terms, and the spin–orbit shift.", "charges_and_bond_orders": "Intrinsic charges and spin populations come from the DFT code's own form of intrinsic atomic orbitals, and bond orders are Wiberg–Mayer indices in similar orbitals.", "spin_orbit_coupling": "Its shift is that of self-consistent two-component PBE0, in a triple-zeta basis with spin–orbit core potentials on heavy atoms. A light degenerate radical has its first-order lowering instead, and a free F, Cl or Br atom has its hydride's shift plus that lowering (an atom's from the DFT code's built-in PBE atom)."}, "check_against_measurements": "This reaction counts as unchecked, as the check had too few cases like it. On 30 measured transition metals' bond enthalpies (nearly all to F, Cl or methyl, and none of them to Zr or Hf), ωB97M-V is off by a mean of 18 kJ/mol (4.8%), and passes the marks that were set beforehand.", "check_of_the_search": "Of 139 random reactions that were searched again, with 2.5 times the effort and other random starts, 0 of 263 species and 2 of 32 saddles came out over 4 kJ/mol lower. The largest fall in a barrier was 41 kJ/mol (13%). The reaction enthalpies moved by a mean of 0.1 kJ/mol (0.04%). That leaves out 1 whose repeat hadn't ended.", "doubts": ["Some of these results are doubtful; see the notes after them."], "products_less_reactants": {"enthalpy_at_298_K_kJ_per_mol": {"ωB97M-V": 456.3, "PBE0-D3(BJ)": 446.6, "r²SCAN-D4": 437.8, "ωB97M(2)": 466.3, "CCSD(T)": 465.1}, "agreement": "The 5 values agree on its sign. They span 28 kJ/mol, or 6% of ωB97M-V's.", "its_parts_kJ_per_mol": {"ωB97M-V electronic energy": 468.8, "spin–orbit shift": -0.2, "PBE0-D3(BJ) zero-point energy": -11.2, "heating to 298 K": -1.0}, "PBE0-D3(BJ)_entropy_at_298_K_J_per_mol_K": 170, "ωB97M-V_Gibbs_energy_at_1_bar_kJ_per_mol": {"298 K": 406, "500 K": 370, "700 K": 334}, "D3(BJ)_dispersion's_part_of_PBE0's_value_kJ_per_mol": 21.5}, "the_broken_bond_in_PBE0-D3(BJ)": {"ligand": "Me-amd", "binds": "by 2 of its 2 possible donor atoms", "distances_Å": {"Zr–N": [2.172, 2.193]}, "sum_of_those_bonds'_orders": 1.15, "ligand's_intrinsic_charge_e": -0.2, "ligand's_Bader_charge_e": -0.52, "electronic_energy_to_part_the_unrelaxed_fragments_kJ_per_mol": 528, "their_relaxation_afterwards_kJ_per_mol": {"the rest": -39, "the ligand": -31}}, "ceilings_on_the_rate": {"method": "A rough ceiling, as no path was searched: the equilibrium constant, times the rate at which the two products would rejoin if every collision of hard spheres 5 Å across did so, and at most kT/h. A barrier to rejoining, a change of spin or the need to line up makes the real rate lower, perhaps by powers of ten. It's the forward rate alone, in the high-pressure limit, so a small molecule at a reactor's pressure can be far slower, and a surface far faster. The rates aren't checked against measurements, and an error of 10 kJ/mol changes one 8-fold at 300 °C. The methods share their entropies, whose error can be tenfold too, and isn't in the spread.", "200 °C": {"log10_of_the_rate_per_s": {"ωB97M-V": -31.6, "PBE0-D3(BJ)": -30.6, "r²SCAN-D4": -29.6, "ωB97M(2)": -32.7, "CCSD(T)": -32.6}, "spread_across_methods_in_powers_of_ten": 3.1, "in_ωB97M-V": {"set_by": "the products' parting", "ΔH_kJ_per_mol": 454, "log10_of_the_prefactor_of_exp(−ΔH/RT)_per_s": 18.5}}, "300 °C": {"log10_of_the_rate_per_s": {"ωB97M-V": -22.8, "PBE0-D3(BJ)": -21.9, "r²SCAN-D4": -21.1, "ωB97M(2)": -23.7, "CCSD(T)": -23.6}, "spread_across_methods_in_powers_of_ten": 2.6, "in_ωB97M-V": {"set_by": "the products' parting", "ΔH_kJ_per_mol": 453, "log10_of_the_prefactor_of_exp(−ΔH/RT)_per_s": 18.5}}, "400 °C": {"log10_of_the_rate_per_s": {"ωB97M-V": -16.7, "PBE0-D3(BJ)": -15.9, "r²SCAN-D4": -15.2, "ωB97M(2)": -17.4, "CCSD(T)": -17.3}, "spread_across_methods_in_powers_of_ten": 2.2, "in_ωB97M-V": {"set_by": "the products' parting", "ΔH_kJ_per_mol": 452, "log10_of_the_prefactor_of_exp(−ΔH/RT)_per_s": 18.4}}}, "species": [{"species": "ZrCl3(Me-amd)", "name": "trichloro(N,N'-dimethylacetamidinato)zirconium", "formula": "C4H9Cl3N2Zr", "spin": "singlet", "starts_relaxed": {"by the learned potential": 24, "by DFT, until clearly higher": 2}, "in_PBE0-D3(BJ)": {"bonds_to_the_centre": [{"ligand": "Cl", "count": 1, "distances_Å": {"Zr–Cl": 2.375}, "bond_order": 0.91, "relaxed_force_constant_N_per_m": 194, "ligand's_intrinsic_charge_e": -0.41}, {"ligand": "Cl", "count": 1, "distances_Å": {"Zr–Cl": 2.339}, "bond_order": 1.01, "relaxed_force_constant_N_per_m": 222, "ligand's_intrinsic_charge_e": -0.36}, {"ligand": "Cl", "count": 1, "distances_Å": {"Zr–Cl": 2.364}, "bond_order": 0.94, "relaxed_force_constant_N_per_m": 189, "ligand's_intrinsic_charge_e": -0.4}, {"ligand": "Me-amd", "count": 1, "binds": "by 2 of its 2 possible donor atoms", "distances_Å": {"Zr–N": [2.172, 2.193]}, "sum_of_those_bonds'_orders": 1.15, "ligand's_intrinsic_charge_e": -0.2}], "angles_degrees": {"Cl–Zr–Cl": [101, 107, 112], "Cl–Zr–N": [87, 90, 102, 111, 132, 143], "N–Zr–N": [60]}, "centre's_charge_e": {"intrinsic": 1.36, "Bader": 2.45}, "dipole_moment_D": 7.0, "highest_filled_level_eV": -6.97, "orbital_gap_eV": 5.08, "zero_point_energy_kJ_per_mol": 353.9, "entropy_at_298_K_J_per_mol_K": 534, "strongest_harmonic_infrared_bands_[cm⁻¹,km/mol]": [[370, 118], [1282, 135], [1558, 164], [1593, 289], [3019, 138]], "atoms_Å": "Zr 0.000 0.000 0.000; Cl 0.093 -0.607 -2.295; Cl 1.581 1.697 0.305; Cl 0.669 -2.018 1.032; C -1.511 0.225 3.078; N -1.387 0.384 1.654; C -2.333 0.866 0.869; C -3.658 1.371 1.323; N -1.961 0.841 -0.406; C -2.803 1.281 -1.484; H -0.666 -0.360 3.436; H -1.497 1.187 3.600; H -2.423 -0.310 3.358; H -3.838 2.362 0.903; H -3.721 1.424 2.407; H -4.449 0.716 0.952; H -3.774 0.773 -1.480; H -2.310 1.051 -2.426; H -2.982 2.361 -1.450"}}, {"species": "ZrCl3", "name": "zirconium trichloride", "formula": "Cl3Zr", "spin": "doublet", "⟨S²⟩_in_ωB97M-V": 0.751, "starts_relaxed": {"by the learned potential": 16, "by DFT, until clearly higher": 5}, "in_PBE0-D3(BJ)": {"bonds_to_the_centre": [{"ligand": "Cl", "count": 3, "distances_Å": {"Zr–Cl": 2.327}, "bond_order": 1.03, "relaxed_force_constant_N_per_m": 235, "ligand's_intrinsic_charge_e": -0.36}], "angles_degrees": {"Cl–Zr–Cl": [120]}, "centre's_charge_e": {"intrinsic": 1.07, "Bader": 1.92}, "centre's_intrinsic_spin_population": 1.05, "dipole_moment_D": 0.0, "highest_filled_level_eV": -6.25, "orbital_gap_eV": 3.61, "zero_point_energy_kJ_per_mol": 8.6, "entropy_at_298_K_J_per_mol_K": 342, "strongest_harmonic_infrared_bands_[cm⁻¹,km/mol]": [[423, 245]], "atoms_Å": "Zr 0.000 0.000 0.000; Cl 0.529 -2.262 0.126; Cl -2.108 0.664 -0.728; Cl 1.581 1.598 0.600"}}, {"species": "Me-amd", "name": "the neutral radical of the N,N'-dimethylacetamidinato ligand", "formula": "C4H9N2", "smiles": "C[N]C(C)=NC", "spin": "doublet", "⟨S²⟩_in_ωB97M-V": 0.786}], "notes_on_the_results": {"doubts": ["The DFT code warned of Me-amd in CCSD(T) (reference not lowest), so that method's value is less sure."]}, "run_times": ["search over shapes, conformers and spins, with the learned potential OrbMol-v2, 3 runs (4 to 19 atoms): 11 to 109 s each on 4 vCPUs (AMD EPYC).", "PBE0-D3(BJ) relaxations and vibrations, in the DFT code (19 atoms): 585 s on 8 vCPUs (AMD EPYC).", "single points in four functionals, with PBE0's charges and bond orders, in the DFT code (19 atoms): 189 s on 8 vCPUs (AMD EPYC).", "PBE0-D3(BJ) relaxations and vibrations, in the DFT code, 2 runs (4 to 15 atoms): 69 to 356 s each on 4 vCPUs (AMD EPYC).", "single points in four functionals, with PBE0's charges and bond orders, in the DFT code, 2 runs (4 to 15 atoms): 59 to 68 s each on 4 vCPUs (AMD EPYC).", "PBE0 single points without and with spin–orbit coupling, in the DFT code (19 atoms): 24 s on 8 vCPUs (AMD EPYC).", "CCSD(T) in a triple-zeta basis, and MP2 in a quadruple-zeta one, in the DFT code (19 atoms): 29 s on one H200.", "PBE0 single points without and with spin–orbit coupling, in the DFT code, 2 runs (4 to 15 atoms): 27 to 29 s each on 4 vCPUs (AMD EPYC).", "CCSD(T) in a triple-zeta basis, and MP2 in a quadruple-zeta one, in the DFT code (4 atoms): 82 s on 8 vCPUs (AMD EPYC).", "CCSD(T) in a triple-zeta basis, and MP2 in a quadruple-zeta one, in the DFT code, 2 runs (15 atoms): 464 to 522 s each on 16 vCPUs (AMD EPYC).", "PBE0-D3(BJ) single points of the two unrelaxed fragments, in the DFT code (4 atoms): 12 s on 8 vCPUs (AMD EPYC)."]}